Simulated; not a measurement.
{"formula": "CaTlH", "space_group": "P4/nmm", "property": "Bader charges", "method": {"name": "r²SCAN, with Bader's analysis of the density", "program": "our DFT code", "known_error": "In our tests on over 100 crystals, our DFT code's and VASP's mean charges of an element differed by 0.01 e in the median, and by about 0.3 e at most, in perchlorates, where our DFT code's match a calculation with all the electrons."}, "notes": ["A Bader charge is not an oxidation state: in a salt it's usually smaller, and in an alloy it also counts how the atoms share the space.", "Our own script averages the atoms' charges, and gives any maximum of the density on a bond between two like atoms of a non-metal or metalloid to those atoms.", "Electrons between the atoms, as in an electride, count as an atom's unless the density has a maximum there.", "The values leave out spin–orbit coupling."], "structure": {"origin_choice": 2, "cell": {"a": 3.853, "c": 8.253}, "sites": [["Ca", "2c", 0.25, 0.25, 0.1474], ["Tl", "2c", 0.25, 0.25, 0.6073], ["H", "2a", 0.75, 0.25, 0]], "relaxed_in": "r²SCAN", "starting_structure": "a calculated one from the Open Quantum Materials Database"}, "values": {"mean_charges_e": {"Ca": 1.41, "Tl": -0.62, "H": -0.79}, "mean_basin_volumes_Å3": {"Ca": 14.5, "Tl": 35.2, "H": 11.6}}, "ground_state": {"method": "r²SCAN", "program": "our DFT code", "energy_above_hull_meV_per_atom": 0, "magnetic_order": "none"}, "run_times": {"this_property": ["Our DFT code, r²SCAN single point with Bader charges (6 atoms, 648 k-points): 8 s on 4 vCPUs (Intel Xeon)."]}}